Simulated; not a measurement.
{"formula": "NbSiAs", "space_group": "P4/nmm", "property": "dilute substitutional solute", "of": {"solute": "V"}, "method": {"name": "r²SCAN supercell, relaxed in a fixed cell and corrected for its strain", "program": "dft", "known_error": "In pure non-magnetic metals, plain r²SCAN missed 22 measured heats of solution by 0.13 eV on average and up to 0.5, 32 changes of volume by 0.6 Å³ and up to 3.8, with transition metals' the worst, and 18 bindings with a vacancy by 0.07 eV and up to 0.2, and all three heats at saturation were 0.3 to 0.7 eV too high; no compound was checked."}, "notes": ["One atom of V took the place of one of Nb or Si or As in a supercell of 48 atoms that repeats every 9.9 Å, and the atoms were relaxed in the fixed cell. Each of three unlike sites was calculated."], "values": {"replaces": "Nb", "heat_of_solution_from_its_element_eV": -0.92, "chemical_potential_of_the_replaced_atom_for_that_heat_from_its_element_eV": -1.68, "heat_of_solution_at_saturation_eV": 0.26, "change_of_volume_Å3_per_solute_atom": -5.2}, "structure": {"origin_choice": 2, "cell": {"a": 3.503, "c": 7.922}, "sites": [["Nb", "2c", 0.25, 0.25, 0.2542], ["Si", "2a", 0.75, 0.25, 0], ["As", "2c", 0.25, 0.25, 0.6134]], "relaxed_in": "r²SCAN", "starting_structure": "a measured one from the Crystallography Open Database"}, "ground_state": {"method": "r²SCAN", "program": "dft", "energy_above_hull_meV_per_atom": 0, "magnetic_order": "none"}, "notes_on_the_results": {"notes": ["Its heat of solution on Nb is −0.92 eV, counted from bcc V (space group Im-3m), so dissolving it gives off heat. That is for the growth of the host that favours the solute most, with a chemical potential, counted from the element at 0 K, of −1.68 eV for Nb, in equilibrium with solid SiAs (structure by analogy). The heat would be 1.86 eV on Si and 1.93 eV on As, in the growth that favours each. So those differences needn't be site preferences. The V prefers the site of Nb to that of Si by 2.94 eV where the host is grown poorest in Nb, the site of Nb to that of Si by 2.43 eV where it is poorest in Si, and the site of Nb to that of Si by 2.13 eV where it is poorest in As. At saturation the heat on Nb is 0.26 eV, with chemical potentials, counted from the elements at 0 K, of −1.18 eV for V and −1.68 eV for Nb, in equilibrium with solid SiAs (structure by analogy), solid VAs from the Materials Project and solid VSi₂ from the Materials Project. That heat depends on how stable solid SiAs really is, for which only a predicted structure was used. The higher the heat at saturation, the less dissolves.", "With the V on Nb, relaxing moves the nearest atoms: 4 Si by 0.03 Å inwards; 5 As by 0.06 Å inwards. The V ends 0.05 Å off the site, and as nearest neighbours has 4 Si at 2.60 Å and 5 As at 2.65 to 2.84 Å. By the cell's stress and the host's bulk modulus, each atom of V would shrink the crystal by 5.2 Å³, or 32% of a mean atom's volume. For the fixed cell's strain, 0.01 eV has been taken off its energy there. The V has next to no moment.", "On Si the V would change the volume by +5.1 Å³, has a moment of 1.21 μB, and has 4 Si at 2.50 Å and 4 Nb at 2.69 Å. On As it would change the volume by +1.2 Å³, has a moment of 1.94 μB, and has 5 Nb at 2.63 to 2.85 Å and 4 As at 2.79 Å.", "No site between the atoms was calculated. Each cell was relaxed again after the V had been pushed 0.3 Å off its place, so that no symmetry could hold it. That gained no more than 0.02 eV. A lower form may still have been missed. Zero-point motion and the entropy of vibrations are left out."]}, "run_times": {"this_property": ["Choice of a supercell: 3 s on 16 vCPUs (AMD EPYC).", "r²SCAN single point, 3 runs (6 atoms, 1,600 k-points): 13 to 16 s each on 4 vCPUs (AMD EPYC), summing to 44 s.", "r²SCAN single point, 6 runs (48 atoms): from 33 s (3×3×3 k-mesh, spin-polarised) to 2.3 min (200 k-points, spin-polarised) on 16 vCPUs (AMD EPYC), summing to 6.8 min.", "r²SCAN relaxation in a fixed cell, 13 runs (48 atoms, 3×3×3 k-mesh): from 18 s (4 steps) to 2.2 min (spin-polarised, 6 steps) on 16 vCPUs (AMD EPYC), summing to 11 min.", "Together these used 4.8 vCPU-hours.", "Its runs, timed or not, include those on the perfect crystal, but not any shared ones behind its elements' energies and its competing phases."]}}